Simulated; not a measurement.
{"formula": "BiAsTe3", "space_group": "R-3m", "property": "random alloy", "of": {"alloy": "(Bi1-xAsx)2Te3", "x": 0.5}, "method": {"name": "r²SCAN+rVV10 on a special quasirandom cell of 75 atoms, at 0 K and without the entropy of mixing; the gap is HSE06's without spin–orbit coupling, self-consistent on one k-point, plus what a dense mesh adds in the end members, and with degenerate band edges averaged", "program": "The DFT code, and icet 4.0 for the arrangement", "known_error": "In our tests on 56 compounds of Tl, Pb or Bi, HSE06 without spin–orbit coupling missed the measured gap by 0.5 eV on average, and was usually too wide; in 15 alloys, mostly of tetrahedral semiconductors, its bowing was 0.2 eV off on average."}, "notes": ["A point with no name holds a band edge of an end member, and in the alloy may lie on a valley's slope.", "The distances are means over each shared site's 6 nearest atoms.", "The formation energy is relative to grey As, rhombohedral Bi and trigonal Te.", "Our list of phases has no other structure of this formula, so none was compared.", "Coordinates of k are in the reciprocal axes of the conventional cell."], "caution": "Some of these results are doubtful; see the notes after them.", "structure": {"cell": {"a": 4.236, "c": 31.177}, "sites": [[{"Bi": 0.5, "As": 0.5}, "6c", 0, 0, 0.3975], ["Te", "3a", 0, 0, 0], ["Te", "6c", 0, 0, 0.2164]], "relaxed_in": "r²SCAN+rVV10", "starting_structure": "one between the relaxed Bi2Te3 and As2Te3, both begun in the structure of Bi2Te3, which is a measured one from the Crystallography Open Database"}, "values": {"band_gap_eV": 0.84, "band_gap_with_spin_orbit_eV": null, "gap_type": null, "valence_top_at": "Γ", "conduction_bottom_at": "Γ", "gaps_to_the_conduction_edge_at_other_points_eV": {"near k = (0, 0.1, 1.18)": 0.98, "zone-boundary point k = (0.5, 0, 0.5)": 1.06, "near k = (0.13, 0.13, 0)": 1.15}, "bowing_at_this_x_eV": 0.28, "end_members_gaps_in_this_structure_eV": {"Bi2Te3": 0.86, "As2Te3": 0.52}, "mixing_energy_meV_per_atom": 16.6, "interaction_parameter_eV_per_shared_site": 0.166, "formation_energy_eV_per_atom": -0.114, "density_g_per_cm3": 6.85, "volume_Å3_per_atom": 32.3, "volume_above_vegards_law_percent": 2.3, "mean_nearest_neighbour_distances_Å": {"Bi–Te": 3.14, "As–Te": 2.99}}, "ground_state": {"method": "r²SCAN+rVV10", "program": "dft", "energy_above_hull_meV_per_atom": 24}, "notes_on_the_results": {"notes": ["The direct and indirect gaps are too close to tell which is the smaller.", "The gap with spin–orbit coupling has no value, since an end member's gap in r²SCAN+rVV10 is too narrow for the coupling's change to be told.", "The bowing is of the gap at Γ, which is 0.86 eV in Bi2Te3 and 0.97 in As2Te3.", "Among measured and predicted phases the hull is of As2Te3 (C2/m) and another form of Bi2Te3 (R-3m), and lies 7 meV per atom below the end members in this structure, from which the mixing energy is taken.", "The structure is the supercell's average, in Bi2Te3's symmetry, and the atoms lie up to 0.41 Å from its sites. A learned potential took the relaxation's first steps, and DFT finished it."]}, "run_times": {"this_property": ["r²SCAN+rVV10 single point, 7 runs (5 atoms): from 10 s (100 k-points) to 25 s (100 k-points, spin-polarised) on 4 vCPUs, summing to 2.1 min.", "r²SCAN+rVV10 relaxation, 7 runs (5 atoms): from 28 s (64 k-points, 5 steps) to 67 s (121 k-points, 10 steps) on 4 vCPUs, summing to 5.2 min.", "r²SCAN+rVV10 relaxation, 3 runs: from 18 s (5 atoms, 338 k-points, 6 steps) to 63 min (75 atoms, 2×2×2 k-mesh, 13 steps) on 16 vCPUs (Intel Xeon), summing to 63 min.", "r²SCAN+rVV10 single point with band energies, 8 runs (5 atoms): from 8 s (144 k-points, bands at 23 k-points) to 20 s (144 k-points, bands at 94 k-points) on 4 vCPUs, summing to 2.0 min.", "r²SCAN+rVV10 single point with band energies (75 atoms, 1 k-point, bands at 13 k-points): 9.9 min on 16 vCPUs (Intel Xeon).", "r²SCAN+rVV10+SOC single point with band energies, 3 runs (5 atoms): from 28 s (100 k-points, bands at 6 k-points) to 45 s (15 k-points, bands at 8 k-points) on 4 vCPUs (Intel Xeon), summing to 1.8 min.", "r²SCAN+rVV10+SOC single point with band energies (5 atoms, 100 k-points, with a search for the band edges): 66 s on 16 vCPUs (Intel Xeon).", "The learned potential PET-MAD, first guess at the structure, which DFT may not use (5 atoms): 10 s on 4 vCPUs (Intel Xeon).", "The learned potential PET-MAD, relaxations of the shaken end members, with the choice of their supercell (75 atoms): 31 s on 4 vCPUs (Intel Xeon).", "HSE06 single point with band energies, 4 runs (5 atoms, bands at 8 k-points): from 76 s (100 k-points) to 2.0 min (15 k-points) on 16 vCPUs (Intel Xeon), summing to 6.2 min.", "icet and the learned potential PET-MAD, search for a special quasirandom structure, and its relaxation to start DFT from (75 atoms): 50 s on 4 vCPUs (Intel Xeon).", "HSE06 single point with unfolded bands, 2 runs (75 atoms, 1 k-point): 8.8 min (bands at 1 k-point) and 92 min (bands at 4 k-points) on 60 vCPUs (Intel Xeon).", "Together these used 123 vCPU-hours.", "Of these, the runs added for a random alloy's supercell used 123 vCPU-hours.", "Its runs, timed or not, include those on its pure end members."]}}